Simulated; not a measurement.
{"formula": "CaZn2Sb2", "space_group": "P-3m1", "property": "point defect", "of": {"defect": "Zn on Ca's site"}, "method": {"name": "r²SCAN+rVV10 supercell at one k-point, searched from several starting structures in PBEsol, corrected for its size, and set against HSE06's band edges", "program": "VASP 6.6.1, with our DFT code for the band edges and the permittivity, and pydefect 0.10.1 for the correction"}, "notes": ["The remaining notes are on the crystal's structure and ground state.", "With spin–orbit coupling a gap in r²SCAN+rVV10 is usually too narrow, so it needn't be nearer the real one than the gap without."], "caution": "Some of these results are doubtful; see the notes after them.", "structure": {"cell": {"a": 4.42, "c": 7.413}, "sites": [["Ca", "1a", 0, 0, 0], ["Zn", "2d", "1/3", "2/3", 0.3684], ["Sb", "2d", "1/3", "2/3", 0.7422]], "relaxed_in": "r²SCAN+rVV10", "starting_structure": "a measured one from the Crystallography Open Database"}, "values": {"host_band_gap_eV": 0.5, "stable_charges": [0, -2], "further_charges_may_be_stable": true, "transition_levels": [{"charges": "0/-2", "above_valence_band_eV": 0.32, "below_conduction_band_eV": 0.19}], "formation_energy_with_fermi_level_at_valence_band_top_eV": {"0": 0.69, "-2": 1.32}, "formation_energy_with_fermi_level_in_mid_gap_eV": 0.69, "growth_for_these_energies": {"favours_the_defect": "most", "chemical_potentials_from_elements_at_0_K_eV": {"Zn": -0.01, "Ca": -2.54}, "in_equilibrium_with": ["solid Ca₄Zn₅₁ from the Materials Project", "solid ZnSb from the Materials Project"]}, "opposite_growth": {"chemical_potentials_from_elements_at_0_K_eV": {"Zn": -0.04, "Ca": -2.07}, "in_equilibrium_with": ["solid Ca₄Zn₅₁ from the Materials Project", "solid Ca₁₁Zn₆Sb₁₂ (structure by analogy)"], "adds_to_formation_energy_eV": 0.51}}, "ground_state": {"method": "r²SCAN+rVV10", "program": "our DFT code", "energy_above_hull_meV_per_atom": 0, "magnetic_order": "none"}, "notes_on_the_results": {"notes": ["Charges from +2 to −2 were calculated, in a supercell of 50 atoms whose images lie 10.7 Å apart. There, at one mean-value k-point, away from Γ, VASP relaxed 17 defect structures with PBEsol, and then, with r²SCAN+rVV10, the best at each charge that the defect held. A relaxation stops, often at its first step in the second functional, once it is predicted to gain under 4 meV more in the first or 8 meV in the second, and that gain is counted. One that runs out of steps may have up to 50 meV left. The size correction (after Kumagai and Oba) uses a static permittivity of 19 to 22 by axis, from our DFT code's perturbation theory with r²SCAN. That functional gives this crystal a direct gap of only 0.16 eV, so the permittivity is a rough one, from a coarse k-mesh that avoids the points of high symmetry.", "Aligned by the mean electrostatic potential, HSE06's valence-band top lies 0.13 eV below r²SCAN+rVV10's, and its conduction-band bottom 0.24 eV above r²SCAN+rVV10's, whose gap is 0.14 eV with the supercell's settings. Spin–orbit coupling is left out, and may narrow that gap by up to a few tenths of an eV. Unless it is said below, a deep level stays put while those edges move, so its depth changes by that edge's shift.", "The level (0/−2) is where those two charges cross, but the charge −1 may be stable between them, since its hole might trap itself in so polar a crystal, and no distortion that would trap it was calculated. The charge of 0 may not be stable at all, since the state at a charge of −1 may lie lower.", "At a charge of 0, it has 3 Sb at 2.62 to 2.66 Å and 2 Zn at 2.67 to 3.90 Å, where Ca had 6 Sb at 3.19 Å and 6 Zn at 3.74 Å (of which 4 Zn are now 3.98 to 5.29 Å away and 3 Sb are now 4.20 to 4.40 Å away), and lies 1.8 Å off the site. At a charge of −2, it has 6 Sb at 2.98 to 3.08 Å and 6 Zn at 3.71 Å, where Ca had 6 Sb at 3.19 Å and 6 Zn at 3.74 Å.", "These further numbers aren't settled. With a calculated band mass of 0.27 free-electron masses, a hydrogen-like model would bind the hole at a charge of −1 by roughly 0.038 eV.", "The level (0/−2) lies inside r²SCAN's own conduction band, and would leave the gap if it moved with that edge to HSE06's. An electron that might trap itself beside it wasn't sought. Only the nearest neighbours are listed, so longer bonds may be left out.", "The remaining notes are on the crystal's structure and ground state.", "In r²SCAN+rVV10, a gap as narrow as this crystal's is often half the real one, or less."], "on_the_method": {"known_error": "This sort of defect wasn't checked systematically, but donors' levels deeper than 0.1 eV were 0.4 eV from measured ones on average, and anion vacancies' 0.6 eV; formation energies were 0.5 eV off for Schottky and Frenkel pairs, nearly all in halides, and a like calculation of neutral oxygen vacancies was 0.8 eV off."}}, "run_times": {"this_property": ["Our DFT code, r²SCAN single point, 2 runs (5 atoms): 6 s (75 k-points) and 7 s (375 k-points) on 4 vCPUs (AMD EPYC).", "Our DFT code, r²SCAN single point with band energies, 3 runs (5 atoms, 240 k-points): from 7 s (bands at 3 k-points) to 18 s (bands at 139 k-points) on 4 vCPUs, summing to 33 s.", "Our DFT code, HSE06 single point (5 atoms, 144 k-points): 20 s on 16 vCPUs (AMD EPYC).", "Our DFT code, HSE06 single point with band energies (5 atoms, 144 k-points, bands at 4 k-points): 43 s on 16 vCPUs (AMD EPYC).", "Our DFT code, r²SCAN single point with band energies (5 atoms, 196 k-points, bands at 4 k-points): 7 s on 4 vCPUs (AMD EPYC).", "Our DFT code, r²SCAN DFPT permittivity and Born charges with their ground state (5 atoms, 75 k-points): 2.3 min on 4 vCPUs (AMD EPYC).", "Our DFT code, r²SCAN DFPT Γ-point phonons with their ground state (5 atoms, 75 k-points): 4.5 min on 4 vCPUs (AMD EPYC).", "pydefect, finite-size charge corrections, 15 runs: 1 to 4 s each on 4 vCPUs (AMD EPYC), summing to 34 s.", "Its runs, timed or not, include those on the perfect crystal, and any on an element, but not those behind its hull of competing phases."]}}